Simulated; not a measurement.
{"formula": "YZrZn4", "space_group": "Pmmm", "property": "optical response and colour of a metal", "method": {"name": "r²SCAN", "program": "dft", "known_error": "In our tests on 21 metals, its reflectance near 633 nm missed the measured one by 4 percentage points in the median, but by 19 to 28 in copper, TiN and AuAl₂, and in an earlier test by 38 in VN."}, "notes": ["The spectrum is that of independent particles, without local fields or spin–orbit coupling. The free electrons' damping isn't calculated, but taken as 0.1 eV. The transitions between bands are smeared by 0.1 eV, and their lifetimes, which would smooth peaks and dips, are left out.", "A reflectance is a flat surface's at normal incidence, and the colour is that of its mirror reflection in daylight. They and ε are means over polarisations. The film is free-standing and has that mean ε, and the sunlight is AM1.5G. The sphere is far smaller than the wavelength, and a value for a range is a mean over photon energy.", "The lowest plasmon is taken as the first energy at which ε₁ rises through zero with an ε₂ under 2, or under 5 if that zero is sharp. The strongest peak of energy loss can lie far higher. Over 8 eV ε₁ often grazes zero, so the plasmon can be many eV wide, and another zero could have counted. Its energy hasn't been tested against measurement."], "structure": {"cell": {"a": 3.352, "b": 4.348, "c": 7.544}, "sites": [["Y", "1a", 0, 0, 0], ["Zr", "1g", 0, 0.5, 0.5], ["Zn", "2s", 0.5, 0, 0.3394], ["Zn", "2t", 0.5, 0.5, 0.1747]], "relaxed_in": "r²SCAN", "starting_structure": "a calculated one from the Alexandria database"}, "values": {"unscreened_plasma_energy_of_free_electrons_eV": 4.23, "least_unscreened_plasma_energy_over_polarisations_eV": 3.54, "polarisation_of_plasmon_and_onset": "along a", "lowest_plasmon_eV": 14.33, "interband_onset_eV": null, "reflectance_percent": {"450 nm": 38, "550 nm": 45, "633 nm": 55, "650 nm": 56}, "permittivity_at_633_nm": {"ε1": -5.2, "ε2": 14}, "interband_ε2": {"0.5 eV": 64, "0.75 eV": 25, "1 eV": 21, "1.25 eV": 24, "1.5 eV": 22, "2 eV": 13, "3 eV": 8.6, "5 eV": 9.9}, "plasmonic_quality_−ε1/ε2_at_633_nm": 0.37, "colour_CIELAB": {"L*": 74, "a*": 6, "b*": 10, "C*": 11}, "sunlight_absorbed_by_an_opaque_piece_percent": 45, "daylight_through_a_10_nm_film_percent": 40, "width_of_hyperbolic_range_eV": 0.0, "absorption_of_a_small_sphere_in_water_um2_per_um3": {"400 to 700 nm": 21, "700 to 1350 nm": 6.6}, "mean_interband_ε2_from_800_to_2500_nm": 27}, "ground_state": {"method": "r²SCAN", "program": "dft", "energy_above_hull_meV_per_atom": 45, "magnetic_order": "none"}, "notes_on_the_results": {"notes": ["The free electrons' plasma energy is 4.23 eV (5.1 along a, 3.9 along b and 3.5 along c). The plasmon is given for light polarised along a, where the crystal conducts best. That polarisation's ε₁ first rises through zero at 3.34 eV, but with an ε₂ of 7.0 that is too damped to count as a plasmon. The lowest zero that is sharp, or has little loss, is the plasmon at 14.33 eV.", "Up to 8 eV, the mean ε₂ of the transitions between bands has a local peak of 13 at 4.3 eV. For light polarised along a, the ε₂ of the transitions between bands is already over 1 at 0.3 eV, the lowest energy that is looked at, so no onset is given. A clear window, in which it stays under 1 just above the plasmon, is looked for only where the plasmon lies under 5 eV.", "At 633 nm, by axis, ε is −8.9 + 21i along a, −3.3 + 10i along b and −3.5 + 11i along c. Depending on the polarisation, it reflects 64% along a, 51% along b and 51% along c, a contrast of 13 points.", "The absorption of a small sphere of it in water has no strong, clear peak between 0.5 and 5 eV, but rises to 55 μm² per μm³ by 5 eV. The sphere's plasmon needs ε₁ near −3.5 and a small ε₂.", "From 2.23 eV to 3.34 eV, ε₁ is negative for one polarisation and positive for another, and that is the widest of several such stretches. But to count as hyperbolic it has to be larger in size than ε₂ in both, and no such range is 0.05 eV wide. Within that stretch it comes nearest at 2.51 eV, where ε is −4.5 + 10i along a, 2.8 + 7.5i along b and 3.3 + 7.4i along c."]}, "run_times": {"this_property": ["r²SCAN single point with independent-particle optics (6 atoms, 504 k-points, 252-point k-mesh for the optics, 81 bands, k·p interpolation between the k-points): 57 s on 4 vCPUs (AMD EPYC)."]}}